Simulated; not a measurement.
{"formula": "CaCO3", "space_group": "R-3c", "property": "Bader charges", "method": {"name": "r²SCAN, with Bader's analysis of the density", "program": "our DFT code", "known_error": "In our tests on over 100 crystals, our DFT code's and VASP's mean charges of an element differed by 0.01 e in the median, and by about 0.3 e at most, in perchlorates, where our DFT code's match a calculation with all the electrons."}, "notes": ["A Bader charge is not an oxidation state: in a salt it's usually smaller, and in an alloy it also counts how the atoms share the space.", "Our own script averages the atoms' charges, and gives any maximum of the density on a bond between two like atoms of a non-metal or metalloid to those atoms.", "The remaining notes are on the crystal's structure and ground state.", "The gap in r²SCAN is typically 20 to 30% too narrow, by our tests."], "structure": {"cell": {"a": 5.003, "c": 16.966}, "sites": [["Ca", "6b", 0, 0, 0], ["C", "6a", 0, 0, 0.25], ["O", "18e", 0.2571, 0, 0.25]], "relaxed_in": "r²SCAN", "starting_structure": "a calculated one from the Materials Project"}, "values": {"mean_charges_e": {"Ca": 1.67, "C": 2.37, "O": -1.35}, "mean_basin_volumes_Å3": {"Ca": 12.0, "C": 3.2, "O": 15.4}}, "ground_state": {"method": "r²SCAN", "program": "our DFT code", "energy_above_hull_meV_per_atom": 0, "magnetic_order": "none"}, "notes_on_the_results": {"notes": ["The remaining notes are on the crystal's structure and ground state.", "The crystal's relaxation began in space group P2_1/c with 20 atoms in the primitive cell, and ended within 0.03 Å of the higher symmetry of space group R-3c."]}, "run_times": {"this_property": ["Our DFT code, r²SCAN single point with Bader charges (10 atoms, 320 k-points): 6 s on 4 vCPUs (AMD EPYC)."]}}